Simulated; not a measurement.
{"formula": "DyFe4Al8", "space_group": "I4/mmm", "property": "Bader charges", "method": {"name": "r²SCAN, with Bader's analysis of the density", "program": "our DFT code", "known_error": "In our tests on ten compounds of lanthanides with 4f in the core, our DFT code's charge on the lanthanide was 0.03 to 0.08 e higher than VASP's, and no other element's differed by more."}, "notes": ["Sites are numbered by element in the order of the structure's list, and are given only where an element's atoms differ by 0.05 e or more.", "A Bader charge is not an oxidation state: in a salt it's usually smaller, and in an alloy it also counts how the atoms share the space.", "Our own script averages the atoms' charges, and gives any maximum of the density on a bond between two like atoms of a non-metal or metalloid to those atoms.", "Electrons between the atoms, as in an electride, count as an atom's unless the density has a maximum there.", "The remaining notes are on the crystal's structure and ground state.", "Dy is calculated as trivalent, with its 4f electrons held in the core, so their moment and levels are left out. Its PAW file is pslibrary's, regenerated with an added f projector that was set by agreement with VASP.", "r²SCAN can give a metal moments that are too large, or that the real one lacks, and can choose the wrong order."], "values": {"mean_charges_e": {"Dy": 1.42, "Fe": -1.93, "Al": 0.79}, "charges_of_unlike_sites_e": {"Al1": 0.64, "Al2": 0.94}, "mean_basin_volumes_Å3": {"Dy": 16.1, "Fe": 20.1, "Al": 11.6}}, "structure": {"cell": {"a": 8.713, "c": 4.992}, "sites": [["Dy", "2a", 0, 0, 0], ["Fe", "8f", 0.25, 0.25, 0.25], ["Al", "8i", 0.3415, 0, 0], ["Al", "8j", 0.278, 0.5, 0]], "relaxed_in": "r²SCAN", "starting_structure": "a calculated one from the Materials Project"}, "ground_state": {"method": "r²SCAN", "program": "our DFT code", "energy_above_hull_meV_per_atom": 0, "magnetic_order_without_4f_moments": "ferromagnetic"}, "run_times": {"this_property": ["Our DFT code, r²SCAN single point with Bader charges (13 atoms, 500 k-points, spin-polarised): 36 s on 16 vCPUs (AMD EPYC)."]}}